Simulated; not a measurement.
{"formula": "LiNpClF4", "space_group": "C2/m", "property": "relaxed structure and formation energy", "method": {"name": "r²SCAN+U (U = 1 eV on Np)", "program": "dft", "known_error": "On 18 oxides and halides of Np and Pu in our tests, each left out of the fit of its elements' energies, it missed measured formation enthalpies by 0.04 eV per atom on average, but, partly against estimated enthalpies, it put some halides 0.05 to 0.27 too low."}, "notes": ["A learned potential took the relaxation's first steps, and DFT finished it. No distortion of lower symmetry was looked for, except any that an order of spins or orbitals brings, so the crystal may be unstable against one.", "The values with spin–orbit coupling rest on a further run, with no atom moved and the spins started along c. All the others leave it out.", "The hull is built from a list of measured and predicted phases of these elements, in the same method. Most of those were relaxed by a learned potential and then loosely by DFT, which in a few left the potential's cell as it was.", "The energies of the metals with a U, and of O₂, F₂ and Cl₂, each have a shift that is fitted to measured formation enthalpies.", "In our tests on halides, partly against estimated enthalpies, the method favoured trivalent Np too much, by up to 0.25 eV per atom, which bears on the energy above the hull.", "A label such as F1 counts that element's sites, in the structure's order.", "The formation energy is relative to bcc Li, Np's fitted energy, Cl₂'s fitted energy and F₂'s fitted energy.", "Our list of phases has no other structure of this formula, so none was compared.", "The moments on neptunium are the spins alone, without the orbital moment, which opposes the spin and is usually as large or larger. The real moments on neptunium, and their order, may be quite different, or they may vanish.", "Neptunium has no stable isotope, so this crystal is radioactive.", "The formation energy isn't corrected for spin–orbit coupling.", "In our tests on NpO₂ and PuO₂, the gap in r²SCAN+U was 0.9 to 1.4 eV too narrow (against the measured gaps in McCleskey et al., J. Appl. Phys. 113, 013515, 2013).", "r²SCAN+U can choose the wrong magnetic order, or give one to a crystal that really has none."], "caution": "Some of these results are doubtful; see the notes after them.", "values": {"formation_energy_eV_per_atom": -3.405, "energy_above_hull_meV_per_atom": 19, "band_gap_eV": 2.2, "gap_is_direct": false, "least_direct_gap_eV": 2.22, "density_g_per_cm3": 4.93, "volume_Å3_per_atom": 17.12, "magnetic_order": "ferromagnetic", "kind_of_order_is_decided_in_this_method": false, "net_moment_μB_per_formula_unit": 3.0, "band_gap_with_spin_orbit_eV": 2.12, "dimensions_of_bonding": 3, "is_polar": false, "nearest_neighbours_Å": {"Li–F": 1.82, "Np–F": 2.12, "Np–Cl": 2.74}, "neighbours": {"Li": "4 F (1 at 1.82, 1 at 1.83 and 2 at 1.92 Å) [LiF₄ tetrahedron, angles 88 to 115°]", "Np": "6 F (4 at 2.12 to 2.23 and 2 at 2.52 Å) and 2 Cl at 2.74 and 2.84 Å [NpF₆Cl₂ triangular dodecahedron]", "Cl": "2 Np at 2.74 and 2.84 Å (108° apart)", "F1": "1 Li at 1.82 Å and 1 Np at 2.13 Å", "F2": "1 Li at 1.83 Å and 1 Np at 2.12 Å", "F3": "1 Li at 1.92 Å and 2 Np at 2.23 and 2.52 Å"}, "shortest_distances_of_other_pairs_Å": {"Li–Np": 3.47, "Li–Li": 3.92}, "lowest_mixture_of_other_formulas": [{"formula": "LiNpF5", "space_group": "I4_1/a", "share_of_atoms": 0.667, "formation_energy_eV_per_atom": -3.762, "structure_is_from": "OQMD"}, {"formula": "Li2NpCl6", "space_group": "P-31m", "share_of_atoms": 0.214, "formation_energy_eV_per_atom": -2.072, "structure_is_by_analogy": true}, {"formula": "NpF4", "space_group": "C2/c", "share_of_atoms": 0.119, "formation_energy_eV_per_atom": -3.96, "structure_is_from": "OQMD"}], "energy_above_that_mixture_meV_per_atom": 19}, "structure": {"cell": {"a": 10.276, "b": 7.101, "c": 6.889, "beta": 107.56}, "sites": [["Li", "4i", 0.1303, 0, 0.2744], ["Np", "4i", 0.2703, 0, 0.8749], ["Cl", "4i", 0.4948, 0, 0.2359], ["F", "4i", 0.0552, 0, 0.8249], ["F", "4i", 0.1983, 0, 0.5519], ["F", "8j", 0.2125, 0.1878, 0.1474]], "relaxed_in": "r²SCAN+U (U = 1 eV on Np)", "before_relaxation": {"source": "a calculated one from the Alexandria database", "space_group": "C2/m", "cell": {"a": 10.365, "b": 7.173, "c": 7.005, "beta": 108.25}, "sites": [["Li", "4i", 0.1323, 0, 0.2726], ["Np", "4i", 0.2714, 0, 0.8732], ["Cl", "4i", 0.4955, 0, 0.231], ["F", "4i", 0.0575, 0, 0.8257], ["F", "4i", 0.199, 0, 0.5537], ["F", "8j", 0.2157, 0.1908, 0.15]]}}, "notes_on_the_results": {"notes": ["Another state ties with parallel spins, which are shown by convention.", "The lowest orders that were compared lie within 1 meV per magnetic atom of each other, so in this method the crystal would order only below about 10 K, if at all, unless other pairs of spins couple more strongly.", "Through its 4 F, Li shares an edge with 1 Np, and corners with 4 Np. Through its 2 Cl and 6 F, Np shares edges with 1 Li and 3 Np, and corners with 4 Li.", "The magnetic order is undecided, since the lowest states are too close to rank with confidence.", "The gap depends on the order: in r²SCAN+U and on the same k-points, another state, with opposed spins and no net moment, has a gap that is 0.16 eV wider.", "Occupations of the f shells' natural orbitals, out of 1 for each spin, with U = 1 eV on Np: Np, majority 1.00, 0.99 × 2, 0.12, 0.09, 0.08, 0.03 and minority 0.09, 0.07, 0.06, 0.04, 0.03 × 2, 0.02. These 5f orbitals are found without spin–orbit coupling, which would mix them, so the real states are combinations of them.", "The electrons with a U may settle in several states, and this is the lowest that a search found in this cell.", "The band gap is indirect, from a point near k = (0.56, 0, −0.27) to the zone-boundary point k = (1, 0, 0). Both edges of the gap belong to the majority spin. The least direct gap within one spin lies at the zone-boundary point k = (1, 0, −0.5). Here k is in the reciprocal axes of the conventional cell."]}, "run_times": {"relaxation_and_ground_state": ["The learned potential PET-OMat, first guess at the structure, which DFT may not use (14 atoms): 8 s on 4 vCPUs (Intel Xeon).", "r²SCAN+U single point, 10 runs (14 atoms): from 20 s (24 k-points, spin-polarised, light settings) to 1.7 min (48 k-points, spin-polarised) on 4 vCPUs (Intel Xeon), summing to 9.8 min.", "r²SCAN+U single point, 12 runs (spin-polarised): from 18 s (28 atoms, 25 k-points, light settings) to 2.2 min (28 atoms, 90 k-points) on 16 vCPUs (Intel Xeon), summing to 7.8 min.", "r²SCAN+U search for the lowest filling of the orbitals, 2 runs (14 atoms, 12 k-points, spin-polarised, light settings): 17 to 57 s each on 4 vCPUs (Intel Xeon).", "r²SCAN+U relaxation (14 atoms, 48 k-points, spin-polarised, 7 steps): 1.9 min on 16 vCPUs (Intel Xeon).", "r²SCAN+U single point with band energies, 2 runs (14 atoms, 180 k-points, spin-polarised): 43 s (bands at 44 k-points) and 76 s (bands at 109 k-points) on 16 vCPUs (Intel Xeon).", "r²SCAN+U single point with band energies (14 atoms, 24 k-points, bands at 16 k-points, spin-polarised): 45 s on 4 vCPUs (Intel Xeon).", "r²SCAN+U+SOC single point with band energies (14 atoms, 24 k-points, bands at 16 k-points): 2.5 min on 16 vCPUs (Intel Xeon).", "Together these used 4.5 vCPU-hours."]}}